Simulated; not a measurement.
{"formula": "Y3AuSn3", "space_group": "C2/m", "property": "Bader charges", "method": {"name": "r²SCAN, with Bader's analysis of the density", "program": "our DFT code", "known_error": "In our tests on over 100 crystals, our DFT code's and VASP's mean charges of an element differed by 0.01 e in the median, and by about 0.3 e at most, in perchlorates, where our DFT code's match a calculation with all the electrons."}, "notes": ["Sites are numbered by element in the order of the structure's list, and are given only where an element's atoms differ by 0.05 e or more.", "A Bader charge is not an oxidation state: in a salt it's usually smaller, and in an alloy it also counts how the atoms share the space.", "Our own script averages the atoms' charges, and gives any maximum of the density on a bond between two like atoms of a non-metal or metalloid to those atoms.", "Electrons between the atoms, as in an electride, count as an atom's unless the density has a maximum there.", "The values leave out spin–orbit coupling."], "values": {"mean_charges_e": {"Y": 1.58, "Au": -1.43, "Sn": -1.11}, "charges_of_unlike_sites_e": {"Y1": 1.63, "Y2": 1.52, "Y3": 1.6, "Sn1": -0.41, "Sn2": -1.57, "Sn3": -1.34}, "mean_basin_volumes_Å3": {"Y": 17.7, "Au": 28.2, "Sn": 32.8}}, "structure": {"cell": {"a": 11.285, "b": 4.503, "c": 14.991, "beta": 109.15}, "sites": [["Y", "4i", 0.0215, 0, 0.3778], ["Y", "4i", 0.1008, 0, 0.9249], ["Y", "4i", 0.2319, 0, 0.2294], ["Au", "4i", 0.2705, 0, 0.6202], ["Sn", "4i", 0.36, 0, 0.4584], ["Sn", "4i", 0.3725, 0, 0.9238], ["Sn", "4i", 0.4919, 0, 0.772]], "relaxed_in": "r²SCAN", "starting_structure": "a calculated one from the Alexandria database"}, "ground_state": {"method": "r²SCAN", "program": "our DFT code", "energy_above_hull_meV_per_atom": 66, "magnetic_order": "none"}, "run_times": {"this_property": ["Our DFT code, r²SCAN single point with Bader charges (14 atoms, 288 k-points): 31 s on 16 vCPUs (Intel Xeon)."]}}